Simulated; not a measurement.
{"formula": "Mn2Al3", "space_group": "I4/mmm", "property": "Bader charges", "method": {"name": "r²SCAN, with Bader's analysis of the density", "program": "our DFT code", "known_error": "In our tests on over 100 crystals, our DFT code's and VASP's mean charges of an element differed by 0.01 e in the median, and by about 0.3 e at most, in perchlorates, where our DFT code's match a calculation with all the electrons."}, "notes": ["Sites are numbered by element in the order of the structure's list, and are given only where an element's atoms differ by 0.05 e or more.", "A Bader charge is not an oxidation state: in a salt it's usually smaller, and in an alloy it also counts how the atoms share the space.", "Our own script averages the atoms' charges, and gives any maximum of the density on a bond between two like atoms of a non-metal or metalloid to those atoms.", "Electrons between the atoms, as in an electride, count as an atom's unless the density has a maximum there.", "The remaining notes are on the crystal's structure and ground state.", "r²SCAN can give a metal moments that are too large, or that the real one lacks, and can choose the wrong order.", "r²SCAN's large moments on Mn made several metals' volumes over 5% too large in our tests."], "caution": "The crystal's structure or ground state is in some doubt; see the notes after the results.", "values": {"mean_charges_e": {"Mn": -0.52, "Al": 0.35}, "charges_of_unlike_sites_e": {"Al1": 0.5, "Al2": 0.27}, "mean_basin_volumes_Å3": {"Mn": 15.5, "Al": 13.3}}, "structure": {"cell": {"a": 2.774, "c": 18.455}, "sites": [["Mn", "4e", 0, 0, 0.4026], ["Al", "2a", 0, 0, 0], ["Al", "4e", 0, 0, 0.1927]], "relaxed_in": "r²SCAN", "starting_structure": "a calculated one from the Alexandria database"}, "ground_state": {"method": "r²SCAN", "program": "our DFT code", "energy_above_hull_meV_per_atom": 35, "magnetic_order": "antiferromagnetic"}, "notes_on_the_results": {"notes": ["The remaining notes are on the crystal's structure and ground state.", "The crystal's relaxation moved far from the starting structure."]}, "run_times": {"this_property": ["Our DFT code, r²SCAN single point with Bader charges (10 atoms, 676 k-points, spin-polarised): 19 s on 16 vCPUs (AMD EPYC)."]}}